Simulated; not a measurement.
{"formula": "InPSeS3", "space_group": "P1", "property": "Seebeck coefficient against doping and temperature", "of": {"carriers": "holes"}, "method": {"name": "Boltzmann equation at a constant relaxation time, on r²SCAN's bands with spin–orbit coupling and without rVV10", "program": "The DFT code and BoltzTraP2 26.3.1", "known_error": "In our only tests with gaps over 1 eV in r²SCAN, on three oxides and TiCoSb, whose gaps reach 2.2 eV, it fell short of all 14 measured coefficients, typically by a third."}, "notes": ["BoltzTraP2 interpolated the bands from 424 k-points that symmetry leaves distinct, and misses further points near the edges by about 1 meV.", "Each mass is that of one parabolic band with as many holes and the same conductivity or Seebeck coefficient.", "The values without an axis are for grains of all orientations side by side. In so low a symmetry the axes are the conductivity's principal ones, which are found anew at each doping and temperature.", "While one sign of carrier conducts, the coefficient depends on how the relaxation time changes with energy, and not on its length. The second set of values has scattering in proportion to the density of states, which in doped crystals missed measurements by more, nearly always falling short, and sometimes had the wrong sign.", "Doping only moves the Fermi level in the static crystal's bands, which is crude at 10²¹ per cm³. Phonon drag and polarons are left out, and whether the crystal can be so doped or so heated isn't calculated.", "The remaining notes are on the crystal's structure and ground state.", "The gap in r²SCAN+rVV10 is typically 20 to 30% too narrow, by our tests."], "structure": {"cell": {"a": 5.692, "b": 5.763, "c": 6.046, "alpha": 117.24, "beta": 117.59, "gamma": 90.48}, "sites": [["In", "1a", 0, 0, 0], ["P", "1a", 0.2583, 0.7604, 0.5043], ["Se", "1a", 0.8713, 0.4353, 0.2512], ["S", "1a", 0.1811, 0.1072, 0.7406], ["S", "1a", 0.3733, 0.835, 0.2628], ["S", "1a", 0.5641, 0.6363, 0.7363]], "relaxed_in": "r²SCAN+rVV10", "starting_structure": "a calculated one from the Open Quantum Materials Database"}, "values": {"net_doping_per_cm3": [1e+18, 1e+19, 1e+20, 1e+21], "seebeck_coefficient_microvolt_per_K": {"300 K": [476, 282, 121, 75], "600 K": [615, 418, 240, 127], "900 K": [712, 515, 324, 166]}, "seebeck_coefficient_with_scattering_by_density_of_states_microvolt_per_K": {"300 K": [412, 220, 59, -31], "600 K": [514, 317, 131, -4], "900 K": [592, 394, 202, 40]}, "seebeck_coefficient_by_axis_microvolt_per_K": {"best conducting": {"300 K": [476, 282, 121, 67], "600 K": [610, 414, 234, 120], "900 K": [706, 508, 317, 161]}, "second": {"300 K": [475, 280, 116, 84], "600 K": [602, 406, 225, 120], "900 K": [697, 500, 309, 176]}, "third": {"300 K": [478, 285, 129, 78], "600 K": [643, 448, 272, 143], "900 K": [742, 545, 353, 162]}}, "conductivity_over_relaxation_time_1e18_per_ohm_m_s": {"300 K": [0.031, 0.31, 2.7, 17], "600 K": [0.023, 0.22, 2.1, 14], "900 K": [0.015, 0.15, 1.5, 11]}, "conductivity_over_relaxation_time_by_axis_1e18_per_ohm_m_s": {"best conducting": {"300 K": [0.044, 0.43, 3.8, 23], "600 K": [0.031, 0.31, 2.8, 18], "900 K": [0.021, 0.2, 2.0, 15]}, "second": {"300 K": [0.032, 0.32, 2.8, 14], "600 K": [0.022, 0.22, 2.0, 12], "900 K": [0.014, 0.14, 1.3, 9.4]}, "third": {"300 K": [0.018, 0.18, 1.6, 14], "600 K": [0.014, 0.14, 1.4, 11], "900 K": [0.011, 0.11, 1.1, 9.3]}}, "fermi_level_below_the_valence_band_top_eV": {"300 K": [-0.08, -0.02, 0.07, 0.23], "600 K": [-0.23, -0.11, 0.02, 0.19], "900 K": [-0.43, -0.25, -0.07, 0.14]}, "conductivity_mass_in_electron_masses": {"300 K": [0.9, 0.92, 1.0, 1.7], "600 K": [1.2, 1.3, 1.4, 2.1], "900 K": [1.8, 1.9, 1.9, 2.5]}, "seebeck_mass_in_electron_masses": {"300 K": [0.88, 0.88, 0.98, 2.6], "600 K": [1.3, 1.3, 1.4, 2.4], "900 K": [1.8, 1.8, 1.9, 2.4]}, "highest_power_factor_over_relaxation_time_1e10_W_per_m_K2_s": {"300 K": 9.3, "600 K": 22, "900 K": 31}, "doping_at_that_power_factor_per_cm3": {"300 K": 1e+21, "600 K": 1e+21, "900 K": 1e+21}, "seebeck_coefficient_at_that_power_factor_microvolt_per_K": {"300 K": 75, "600 K": 127, "900 K": 166}, "with_a_coefficient_of_at_least_100_microvolt_per_K": {"highest_power_factor_over_relaxation_time_1e10_W_per_m_K2_s": {"300 K": 4.1}, "doping_at_that_power_factor_per_cm3": {"300 K": 2e+20}, "seebeck_coefficient_at_that_power_factor_microvolt_per_K": {"300 K": 101}}, "gap_of_these_bands_eV": 2.45}, "ground_state": {"method": "r²SCAN+rVV10", "program": "dft", "energy_above_hull_meV_per_atom": 26, "magnetic_order": "none"}, "notes_on_the_results": {"notes": ["The bands have a gap of 2.45 eV, against a gap of 2.45 eV without spin–orbit coupling.", "Within 0.3 eV of their top, the valence bands have maxima at the zone-boundary point k = (0.5, −0.5, 0) (one valley) and at the zone-boundary point k = (0.5, 0.5, −0.5) (one valley, 0.17 eV lower). Here k is in the reciprocal axes of the conventional cell. Valleys with a barrier of under 15 meV between them count as one.", "The highest power factor is sought among the dopings of 10¹⁷ to 10²¹ per cm³ that give the coefficient the carriers' own sign, and leave the Fermi level within 0.5 eV of the gap. At 300, 600 and 900 K it is still rising at one of those limits. At 300 K its coefficient is under 100 μV/K in size, so the carriers' own conduction of heat would leave a poor thermoelectric."]}, "run_times": {"this_property": ["r²SCAN single point, 2 runs (6 atoms): 10 s (4×4×4 k-mesh) and 26 s (294 k-points) on 4 vCPUs (AMD EPYC).", "r²SCAN single point with band energies (6 atoms, 4×4×4 k-mesh, bands at 246 k-points): 13 s on 16 vCPUs (AMD EPYC).", "r²SCAN single point with band energies, 2 runs (6 atoms, 4×4×4 k-mesh): 11 s (bands at 15 k-points) and 16 s (bands at 44 k-points) on 4 vCPUs (AMD EPYC).", "r²SCAN+SOC single point with band energies, 3 runs (6 atoms, 4×4×4 k-mesh): from 12 s (bands at 14 k-points) to 38 s (bands at 148 k-points) on 16 vCPUs, summing to 63 s.", "BoltzTraP2, band interpolation and Boltzmann transport (6 atoms, 12 bands, 424 irreducible k-points): 16 s on 4 vCPUs (Intel Xeon).", "BoltzTraP2, band interpolation and search for valleys (6 atoms, 12 bands, 424 irreducible k-points): 7 s on 4 vCPUs (Intel Xeon).", "Together these used 26 vCPU-minutes."]}}